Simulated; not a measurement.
{"formula": "BaTeS3", "space_group": "Pnma", "property": "point defect", "of": {"defect": "La on Ba's site"}, "method": {"name": "HSE06 supercell at one k-point, with the atoms held where r²SCAN+rVV10 left them after a search in PBEsol, and corrected for its size", "program": "VASP 6.6.1, with our DFT code for the band gap and the permittivities, and pydefect 0.10.1 for the correction"}, "notes": ["Charges from +1 to −1 were calculated, in a supercell of 60 atoms whose images lie 10.2 Å apart. There, at one mean-value k-point, away from Γ, VASP relaxed 13 defect structures with PBEsol, and then, with r²SCAN+rVV10, the best at each charge that the defect held. A relaxation stops, often at its first step in the second functional, once it is predicted to gain under 4 meV more in the first or 8 meV in the second, and that gain is counted. One that runs out of steps may have up to 50 meV left. The size correction (after Kumagai and Oba) uses a static permittivity of 11.0 to 17.4 by axis.", "Where La has a partly filled d or f shell, its levels are less sure, since its structures and spins come from semilocal functionals, and a hybrid too can misplace such a shell.", "This La has its usual valence at a charge of +1, so at −1 the last electrons may be trapped on the host's atoms beside it. Only the nearest neighbours are listed, so longer bonds may be left out.", "The remaining notes are on the crystal's structure and ground state.", "The gap in r²SCAN+rVV10 is typically 20 to 30% too narrow, by our tests."], "caution": "Some of these results are doubtful; see the notes after them.", "values": {"host_band_gap_eV": 2.68, "stable_charges": [1, -1], "transition_levels": [{"charges": "+1/-1", "above_valence_band_eV": 1.85, "below_conduction_band_eV": 0.83}]}, "structure": {"cell": {"a": 7.435, "b": 6.912, "c": 10.981}, "sites": [["Ba", "4c", 0.245, 0.25, 0.0869], ["Te", "4c", 0.4767, 0.25, 0.7552], ["S", "4c", 0.1309, 0.25, 0.5556], ["S", "8d", 0.1232, 0.514, 0.8416]], "relaxed_in": "r²SCAN+rVV10", "starting_structure": "a calculated one from the Materials Project"}, "ground_state": {"method": "r²SCAN+rVV10", "program": "our DFT code", "energy_above_hull_meV_per_atom": 0, "magnetic_order": "none"}, "notes_on_the_results": {"notes": ["VASP then ran HSE06 on four of the defect's structures and on the perfect cell, with the atoms held. Those are the states that were stable in r²SCAN or might become so, with any other spin that lay lowest in PBEsol but that neither of the two could hold, and the hybrid hasn't tested any other charge. The valence-band top is the perfect cell's highest level, moved by r²SCAN's step from its k-point to the true top, and the gap of 2.7 eV is HSE06's by our DFT code. These values leave out spin–orbit coupling, which narrows the ground state's gap by 0.03 eV.", "As the Fermi level rises through the gap, the defect's charge goes from +1 to −1. (+1/−1) lies 1.85 eV above the valence-band top and 0.83 eV below the conduction-band bottom. It takes more than one electron at once (negative U), and there the charge 0 lies 0.27 eV higher.", "Counting from the valence-band top, the study from r²SCAN+rVV10's energies, in the same gap, has (+1/−1) at 1.79 eV.", "At a charge of +1, it has 8 S at 3.02 to 3.24 Å, where Ba had 9 S at 3.27 to 3.59 Å (of which 1 S is now 3.94 Å away). At a charge of −1, it has 8 S at 2.85 to 3.26 Å, where Ba had 9 S at 3.27 to 3.59 Å (of which 1 S is now 3.90 Å away), and one S atom has moved 1.4 Å off its site.", "HSE06 often makes so wide a gap too narrow, by a few tenths of an eV or, in the widest, by over 2 eV, so levels may lie further from one edge or both than is given, and one just inside the true gap may be missed."], "on_the_method": {"known_error": "Twenty donors' levels were 0.13 eV from measured ones on average, but the eight deeper than 0.1 eV were 0.3 off and the worst 1.2."}}, "run_times": {"this_property": ["Our DFT code, r²SCAN single point, 2 runs (20 atoms): 11 s (24 k-points) and 19 s (72 k-points) on 4 vCPUs (AMD EPYC).", "Our DFT code, r²SCAN single point with band energies, 2 runs (20 atoms, 24 k-points): 7 s (bands at 16 k-points) and 10 s (bands at 44 k-points) on 16 vCPUs (AMD EPYC).", "Our DFT code, r²SCAN single point with band energies (20 atoms, 24 k-points, bands at 14 k-points): 16 s on 4 vCPUs (AMD EPYC).", "Our DFT code, HSE06 single point with band energies (20 atoms, 24 k-points, bands at 3 k-points): 2.4 min on 32 vCPUs (AMD EPYC).", "Our DFT code, r²SCAN single point with band energies (20 atoms, 54 k-points, bands at 4 k-points): 27 s on 4 vCPUs (AMD EPYC).", "Our DFT code, r²SCAN DFPT Γ-point phonons, permittivity and Born charges with their ground state (20 atoms, 36 k-points, 75-point k-mesh for the density and further k-points of its own for the field's response): 2.1 min on 16 vCPUs (AMD EPYC).", "Our DFT code, r²SCAN DFPT Γ-point phonons with their ground state (20 atoms, 96 k-points): 2.2 min on 16 vCPUs (AMD EPYC).", "pydefect, finite-size charge corrections, 23 runs: 2 to 4 s each on 4 vCPUs, summing to 59 s.", "Its runs, timed or not, include those on the perfect crystal, and the semilocal search for the defect's structures."]}}